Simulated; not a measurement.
{"formula": "Ti4TaMn5", "space_group": "P4/mmm", "property": "Bader charges", "method": {"name": "r²SCAN, with Bader's analysis of the density", "program": "our DFT code", "known_error": "In our tests on over 100 crystals, our DFT code's and VASP's mean charges of an element differed by 0.01 e in the median, and by about 0.3 e at most, in perchlorates, where our DFT code's match a calculation with all the electrons."}, "notes": ["Sites are numbered by element in the order of the structure's list, and are given only where an element's atoms differ by 0.05 e or more.", "A Bader charge is not an oxidation state: in a salt it's usually smaller, and in an alloy it also counts how the atoms share the space.", "Our own script averages the atoms' charges, and gives any maximum of the density on a bond between two like atoms of a non-metal or metalloid to those atoms.", "Electrons between the atoms, as in an electride, count as an atom's unless the density has a maximum there.", "The values leave out spin–orbit coupling.", "The remaining notes are on the crystal's structure and ground state.", "r²SCAN can give a metal moments that are too large, or that the real one lacks, and can choose the wrong order."], "caution": "The crystal's structure or ground state is in some doubt; see the notes after the results.", "values": {"mean_charges_e": {"Ti": 1.11, "Ta": 0.64, "Mn": -1.02}, "charges_of_unlike_sites_e": {"Mn1": -1.21, "Mn2": -0.97, "Mn3": -0.97}, "mean_basin_volumes_Å3": {"Ti": 10.5, "Ta": 14.7, "Mn": 16.5}}, "structure": {"cell": {"a": 3.026, "c": 15.196}, "sites": [["Ti", "2g", 0, 0, 0.1945], ["Ti", "2g", 0, 0, 0.4042], ["Ta", "1a", 0, 0, 0], ["Mn", "1d", 0.5, 0.5, 0.5], ["Mn", "2h", 0.5, 0.5, 0.1002], ["Mn", "2h", 0.5, 0.5, 0.2998]], "relaxed_in": "r²SCAN", "starting_structure": "a calculated one from the Alexandria database"}, "ground_state": {"method": "r²SCAN", "program": "our DFT code", "energy_above_hull_meV_per_atom": 3, "magnetic_order": "ferrimagnetic", "kind_of_order_is_decided_in_this_method": false}, "notes_on_the_results": {"notes": ["The remaining notes are on the crystal's structure and ground state.", "The magnetic order is undecided, since the lowest states are too close to rank with confidence."]}, "run_times": {"this_property": ["Our DFT code, r²SCAN single point with Bader charges (10 atoms, 1,024 k-points, spin-polarised): 46 s on 16 vCPUs (AMD EPYC)."]}}